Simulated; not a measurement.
{"formula": "Sb2Se3", "space_group": "Pnma", "property": "the gap and the moments in a hybrid functional", "method": {"name": "a hybrid functional, starting from the crystal as relaxed in r²SCAN+rVV10", "program": "dft", "settings": {"hybrid": "B3LYP"}, "run_in": "B3LYP", "as_run": ["The DFT code calculated the crystal as relaxed in r²SCAN+rVV10, with no atom moved, in B3LYP, which has 20% exact exchange at every range, with parameters fitted to molecules."], "in_general": "Bands and any moments are made self-consistent in the hybrid from the ground state's magnetic order, with atoms held and without spin–orbit coupling. The less a crystal screens, the more exact exchange it needs. In our tests against 125 nonmagnetic solids' measured gaps, HSE06 was mostly nearer where PBE0 gave under 5 eV, which averaged 0.5 too wide. PBE0 was nearer above. Beyond 6.5 eV both fell short. The DFT code gives the levels and the moments, and our own scripts find the band edges among them."}, "notes": ["The DFT code calculated the crystal as relaxed in r²SCAN+rVV10, with no atom moved, in B3LYP, which has 20% exact exchange at every range, with parameters fitted to molecules."], "values": {"band_gap_by_B3LYP_in_eV": 1.79}, "structure": {"cell": {"a": 12.01, "b": 3.989, "c": 11.599}, "sites": [["Sb", "4c", 0.0302, 0.25, 0.1708], ["Sb", "4c", 0.3551, 0.25, 0.9615], ["Se", "4c", 0.053, 0.25, 0.6287], ["Se", "4c", 0.2105, 0.25, 0.306], ["Se", "4c", 0.372, 0.25, 0.5541]], "relaxed_in": "r²SCAN+rVV10", "starting_structure": "a measured one from the Crystallography Open Database"}, "notes_on_the_results": {"notes": ["Band gap (B3LYP): 1.79 eV, indirect, from a point near k = (0, 0, 0.18) to a point near k = (0, 0, 0.33). At their nearest, the two edges' k-points lie 0.08 Å⁻¹ apart. The least direct gap is 1.81 eV, at a point near k = (0, 0, 0.22). r²SCAN+rVV10's own gap is 1.11 eV, and its least direct gap is 1.14 eV. Here k is in the reciprocal axes of the conventional cell."]}, "run_times": {"this_calculation": ["B3LYP single point with band energies (20 atoms, 32 k-points, bands at 4 k-points): 5.6 min on 32 vCPUs (AMD EPYC)."]}}